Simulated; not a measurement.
{"formula": "BiSbSe3", "space_group": "Pnma", "property": "spin–orbit splittings at the band edges", "method": {"name": "r²SCAN with spin–orbit coupling", "program": "dft", "known_error": "In our tests on 11 semiconductors with no atom heavier than tellurium, r²SCAN's split-off energies were typically 5% under the measured ones (in Carrier and Wei, arXiv:cond-mat/0403409), while its gaps are usually too narrow, and its spin splittings have had only one test against measurement (Sakano et al., arXiv:1205.3005)."}, "notes": ["The bands, and so the gap, were made self-consistent with spin–orbit coupling, with no atom moved.", "The crystal has an inversion, which with time reversal keeps every level twofold, so no band's spins are split.", "Coordinates of k are in the reciprocal axes of the conventional cell.", "The remaining notes are on the crystal's structure and ground state.", "The ground state's band edges weren't searched for again with spin–orbit coupling, so its gap with that may be too wide. The ground state's two gaps alone don't show whether spin–orbit coupling has inverted the bands.", "Without spin–orbit coupling, the gap in r²SCAN+rVV10 of a compound of Pb, Bi or Po can be far wider than the real one, as it is in PbTe and Bi₂Te₃.", "With spin–orbit coupling a gap in r²SCAN+rVV10 is usually too narrow, unless the bands are inverted, so it needn't be nearer the real one than the gap without."], "caution": "Some of these results are doubtful; see the notes after them.", "values": {"r²SCAN_gap_without_the_coupling_eV": 1.15, "r²SCAN_gap_with_the_coupling_eV": 0.7, "valence_top_at": "near k = (0, 0.06, 0.5)", "conduction_bottom_at": "near k = (0.34, 0, 0)", "valence_spin_splitting_meV": 0, "valence_spin_splitting_coefficient_α_eV_Å": 0, "conduction_spin_splitting_meV": 0, "conduction_spin_splitting_coefficient_α_eV_Å": 0}, "structure": {"cell": {"a": 10.868, "b": 4.076, "c": 13.413}, "sites": [["Bi", "4c", 0.163, 0.25, 0.0378], ["Sb", "4c", 0.0363, 0.25, 0.6367], ["Se", "4c", 0.1457, 0.25, 0.4605], ["Se", "4c", 0.3183, 0.25, 0.2102], ["Se", "4c", 0.4741, 0.25, 0.6293]], "relaxed_in": "r²SCAN+rVV10", "starting_structure": "a calculated one from the Alexandria database"}, "ground_state": {"method": "r²SCAN+rVV10", "program": "dft", "energy_above_hull_meV_per_atom": 13, "magnetic_order": "none"}, "notes_on_the_results": {"notes": ["In so narrow a gap the coupling may have inverted the bands, which this calculation doesn't check.", "Without the coupling, neither edge is a threefold level that lies clear of the other bands, so no split-off energy is given.", "The remaining notes are on the crystal's structure and ground state.", "Another structure of this formula, one from the Materials Project in space group Pnma too but with its atoms arranged differently, lies 8 meV per atom below the crystal."]}, "run_times": {"this_property": ["r²SCAN single point, 2 runs (20 atoms): 22 s (20 k-points) and 34 s (72 k-points) on 4 vCPUs (AMD EPYC).", "r²SCAN single point with band energies, 4 runs (20 atoms, 20 k-points): from 10 s (bands at 15 k-points) to 16 s (bands at 26 k-points) on 16 vCPUs (AMD EPYC), summing to 54 s.", "r²SCAN+SOC single point with band energies (20 atoms, 20 k-points, with a search for the band edges over many further k-points): 53 s on 16 vCPUs (AMD EPYC).", "Together these used 32 vCPU-minutes."]}}